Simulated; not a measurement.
{"formula": "Sr2BN2Cl", "space_group": "Pnma", "property": "Raman spectrum", "method": {"name": "harmonic modes at Γ, from force constants, Born charges and Raman tensors by perturbation theory in r²SCAN, with Placzek's formula for a powder's areas at 532 nm and 300 K, off resonance", "program": "The DFT code, with our own scripts for the modes, their symmetries and their areas", "known_error": "In our tests on 40 insulators, half of 110 measured Raman lines were met within 1.4%, and nine in ten within 7%; the line of largest area was the one that is measured strongest in 8 of 10 crystals (whose spectra we took from memory), and no efficiency was set against a measured one."}, "notes": ["Strongest means of largest area. Widths aren't calculated, and a narrow line may stand taller.", "Only a few kinds of bond are examined in naming a mode's motion, so it may also stretch others.", "The remaining notes are on the crystal's structure and ground state.", "The gap in r²SCAN is typically 20 to 30% too narrow, by our tests."], "structure": {"cell": {"a": 12.43, "b": 4.177, "c": 9.222}, "sites": [["Sr", "4c", 0.0876, 0.25, 0.1171], ["Sr", "4c", 0.1703, 0.25, 0.5596], ["B", "4c", 0.3338, 0.25, 0.3285], ["N", "4c", 0.2856, 0.25, 0.199], ["N", "4c", 0.3773, 0.25, 0.4624], ["Cl", "4c", 0.4376, 0.25, 0.8549]], "relaxed_in": "r²SCAN", "starting_structure": "a measured one from the Crystallography Open Database"}, "values": {"lines_allowed_by_symmetry": 36, "strongest_line_cm-1": 302, "strongest_line_percent_of_area": 32, "strongest_line_efficiency_1e-9_per_cm_per_sr": 100, "total_efficiency_1e-9_per_cm_per_sr": 320, "lines": [{"frequency_cm-1": 51, "symmetry": "Ag", "area_percent_of_strongest": 2, "kinetic_energy_and_motion": "Sr 77%"}, {"frequency_cm-1": 59, "symmetry": "B3g", "area_percent_of_strongest": "<1", "kinetic_energy_and_motion": "Sr 77%"}, {"frequency_cm-1": 65, "symmetry": "B2g", "area_percent_of_strongest": 2, "kinetic_energy_and_motion": "Sr 72%, Cl 16%"}, {"frequency_cm-1": 75, "symmetry": "B1g", "area_percent_of_strongest": "<1", "kinetic_energy_and_motion": "Sr 88%"}, {"frequency_cm-1": 88, "symmetry": "Ag", "area_percent_of_strongest": 21, "kinetic_energy_and_motion": "Sr 86%"}, {"frequency_cm-1": 102, "symmetry": "B2g", "area_percent_of_strongest": 1, "kinetic_energy_and_motion": "Sr 87%"}, {"frequency_cm-1": 106, "symmetry": "B1g", "area_percent_of_strongest": "<1", "kinetic_energy_and_motion": "Sr 69%, Cl 23%"}, {"frequency_cm-1": 119, "symmetry": "B3g", "area_percent_of_strongest": "<1", "kinetic_energy_and_motion": "Sr 85%"}, {"frequency_cm-1": 124, "symmetry": "B2g", "area_percent_of_strongest": 4, "kinetic_energy_and_motion": "Sr 78%, Cl 17%"}, {"frequency_cm-1": 129, "symmetry": "Ag", "area_percent_of_strongest": 17, "kinetic_energy_and_motion": "Sr 65%, Cl 25%"}, {"frequency_cm-1": 146, "symmetry": "B2g", "area_percent_of_strongest": "<1", "kinetic_energy_and_motion": "Cl 78%, Sr 22%"}, {"frequency_cm-1": 150, "symmetry": "B3g", "area_percent_of_strongest": 1, "kinetic_energy_and_motion": "Cl 83%, Sr 16%"}, {"frequency_cm-1": 151, "symmetry": "B1g", "area_percent_of_strongest": 2, "kinetic_energy_and_motion": "Cl 77%, Sr 21%"}, {"frequency_cm-1": 152, "symmetry": "Ag", "area_percent_of_strongest": "<1", "kinetic_energy_and_motion": "Cl 66%, Sr 29%"}, {"frequency_cm-1": 164, "symmetry": "Ag", "area_percent_of_strongest": 18, "kinetic_energy_and_motion": "Sr 96%"}, {"frequency_cm-1": 174, "symmetry": "B2g", "area_percent_of_strongest": 8, "kinetic_energy_and_motion": "Sr 90%"}, {"frequency_cm-1": 180, "symmetry": "Ag", "area_percent_of_strongest": 4, "kinetic_energy_and_motion": "Cl 79%, Sr 16%"}, {"frequency_cm-1": 189, "symmetry": "B2g", "area_percent_of_strongest": 2, "kinetic_energy_and_motion": "Cl 77%, Sr 21%"}, {"frequency_cm-1": 239, "symmetry": "Ag", "area_percent_of_strongest": 4, "kinetic_energy_and_motion": "N 61%, B 22%, Sr 17%; shifts BN₂ groups"}, {"frequency_cm-1": 253, "symmetry": "Ag", "area_percent_of_strongest": 8, "kinetic_energy_and_motion": "N 72%, B 20%; shifts BN₂ groups"}, {"frequency_cm-1": 255, "symmetry": "B3g", "area_percent_of_strongest": 7, "kinetic_energy_and_motion": "N 61%, B 26%; shifts BN₂ groups"}, {"frequency_cm-1": 257, "symmetry": "B1g", "area_percent_of_strongest": 8, "kinetic_energy_and_motion": "N 64%, B 26%; shifts BN₂ groups"}, {"frequency_cm-1": 262, "symmetry": "B2g", "area_percent_of_strongest": 2, "kinetic_energy_and_motion": "N 74%, B 21%; shifts BN₂ groups"}, {"frequency_cm-1": 267, "symmetry": "B2g", "area_percent_of_strongest": 11, "kinetic_energy_and_motion": "N 75%, Sr 15%; turns BN₂ groups"}, {"frequency_cm-1": 300, "symmetry": "B1g", "area_percent_of_strongest": 1, "kinetic_energy_and_motion": "N 83%; turns BN₂ groups"}, {"frequency_cm-1": 301, "symmetry": "Ag", "area_percent_of_strongest": 12, "kinetic_energy_and_motion": "N 88%; turns BN₂ groups"}, {"frequency_cm-1": 302, "symmetry": "B3g", "area_percent_of_strongest": 100, "kinetic_energy_and_motion": "N 87%; turns BN₂ groups"}, {"frequency_cm-1": 335, "symmetry": "B2g", "area_percent_of_strongest": 6, "kinetic_energy_and_motion": "N 64%, B 24%; shifts BN₂ groups"}, {"frequency_cm-1": 585, "symmetry": "B1g", "area_percent_of_strongest": "<1", "kinetic_energy_and_motion": "B 66%, N 34%; bends BN₂ groups"}, {"frequency_cm-1": 586, "symmetry": "B3g", "area_percent_of_strongest": "<1", "kinetic_energy_and_motion": "B 65%, N 35%; bends BN₂ groups"}, {"frequency_cm-1": 622, "symmetry": "Ag", "area_percent_of_strongest": 8, "kinetic_energy_and_motion": "B 76%, N 24%; bends BN₂ groups"}, {"frequency_cm-1": 627, "symmetry": "B2g", "area_percent_of_strongest": 2, "kinetic_energy_and_motion": "B 71%, N 29%; bends BN₂ groups"}, {"frequency_cm-1": 1062, "symmetry": "Ag", "area_percent_of_strongest": 51, "kinetic_energy_and_motion": "N 100%; stretches B–N symmetrically"}, {"frequency_cm-1": 1063, "symmetry": "B2g", "area_percent_of_strongest": 6, "kinetic_energy_and_motion": "N 100%; stretches B–N symmetrically"}, {"frequency_cm-1": 1707, "symmetry": "Ag", "area_percent_of_strongest": 3, "kinetic_energy_and_motion": "B 73%, N 27%; stretches B–N antisymmetrically"}, {"frequency_cm-1": 1762, "symmetry": "B2g", "area_percent_of_strongest": "<1", "kinetic_energy_and_motion": "B 71%, N 29%; stretches B–N antisymmetrically"}], "optical_modes_by_where_symmetry_allows_them": {"Raman": "12Ag + 6B1g + 12B2g + 6B3g", "infrared": "11B1u + 5B2u + 11B3u", "neither Raman nor infrared": "6Au"}, "mean_electronic_permittivity": 3.36}, "ground_state": {"method": "r²SCAN", "program": "dft", "energy_above_hull_meV_per_atom": 0, "magnetic_order": "none"}, "notes_on_the_results": {"notes": ["In the vibration at 302 cm⁻¹, with the largest move of an atom taken as 0.1 Å, the first-order changes of length include −0.09 to +0.09 Å for Sr–N (2.51 to 2.72 Å long, and changing most at 2.51).", "For the three strongest lines, the sites with at least 15% of the kinetic energy are: N1 (64%) and N2 (23%) in the B3g line at 302 cm⁻¹; N2 (51%) and N1 (48%) in the Ag line at 1062 cm⁻¹; Sr2 (59%) and Sr1 (27%) in the Ag line at 88 cm⁻¹. An element's sites are numbered in the structure's order.", "A separate calculation of its harmonic spectrum, by frozen waves, found no imaginary mode at its own wavevectors."]}, "run_times": {"this_property": ["r²SCAN DFPT Γ-point phonons, permittivity and Born charges with their ground state (24 atoms, 20 k-points, further k-points of its own for the field's response): 1.9 min on 16 vCPUs (Intel Xeon).", "r²SCAN DFPT Raman tensors and χ⁽²⁾ with their ground state (24 atoms, 6 k-points, 48-point k-mesh for the density and further k-points of its own for the field's response): 4.2 min on 16 vCPUs (Intel Xeon).", "Together these used 98 vCPU-minutes."]}}